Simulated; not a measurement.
{"formula": "Sr3PdAu2", "space_group": "Cmmm", "property": "Mössbauer parameters", "of": {"nucleus": "197Au"}, "method": {"name": "r²SCAN", "program": "dft", "known_error": "Those of linear gold(I) were 11 to 38% too small, and those of square-planar gold(III) up to 1.9 mm/s off, most of all where the measured one is near zero."}, "notes": ["Spin–orbit coupling is left out, which can move the gradients at and beside Au. In our tests it moved some heavy elements' by next to nothing, and Bi's in Bi₂Se₃ by over half.", "Where the asymmetry is near 1, the signs and Vzz's axis say little.", "The line was fitted to shifts from −1.47 to +2.45 mm/s, so one outside that range may be further off."], "caution": "Some of these results are doubtful; see the notes after them.", "values": {"sites": {"Au1": {"isomer_shift_mm_per_s": null, "quadrupole_splitting_mm_per_s": -0.49, "Vzz_1e21_V_per_m2": -4.57, "asymmetry": 0.12, "Vzz_axis": "along c"}, "Au2": {"isomer_shift_mm_per_s": null, "quadrupole_splitting_mm_per_s": 0.09, "Vzz_1e21_V_per_m2": 0.78, "asymmetry": 0.86, "Vzz_axis": "along c"}, "Au3": {"isomer_shift_mm_per_s": null, "quadrupole_splitting_mm_per_s": 0.3, "Vzz_1e21_V_per_m2": 2.84, "asymmetry": 0.18, "Vzz_axis": "along c"}}}, "structure": {"cell": {"a": 5.339, "b": 16.008, "c": 7.538}, "sites": [["Sr", "4k", 0, 0, 0.2476], ["Sr", "8n", 0, 0.3319, 0.2462], ["Pd", "4i", 0, 0.1678, 0], ["Au", "2b", 0.5, 0, 0], ["Au", "2c", 0.5, 0, 0.5], ["Au", "4j", 0, 0.166, 0.5]], "relaxed_in": "r²SCAN", "starting_structure": "a calculated one from the Alexandria database"}, "ground_state": {"method": "r²SCAN", "program": "dft", "energy_above_hull_meV_per_atom": 66, "magnetic_order": "none"}, "notes_on_the_results": {"notes": ["The parameters are for atoms at rest. Velocities are for the γ ray of 77.3 keV. The splitting has the sign of eQVzz, for the ground level's tabulated quadrupole moment Q of +547 mb (Stone, IAEA, INDC(NDS)-0833, 2021). A site's number counts its element's sites in the structure's order.", "At Au1 the isomer shift comes out as +7.30 mm/s.", "At Au1, a coarser mesh of k-points changes the quadrupole splitting by 0.04 mm/s.", "At Au2 the isomer shift comes out as +6.98 mm/s.", "At Au2, a coarser mesh of k-points changes the quadrupole splitting by 0.01 mm/s.", "At Au3 the isomer shift comes out as +7.07 mm/s.", "At Au3, a coarser mesh of k-points changes the quadrupole splitting by 0.02 mm/s.", "By Löwdin's projections in the DFT code, Au1's d orbitals hold 9.70 electrons, and dxy + dx²−y² − (dxz + dyz)/2 − dz² is 0.00, with z along the axis of Vzz; Au2's d orbitals hold 9.70 electrons, and dxy + dx²−y² − (dxz + dyz)/2 − dz² is 0.00, with z along the axis of Vzz; Au3's d orbitals hold 9.70 electrons, and dxy + dx²−y² − (dxz + dyz)/2 − dz² is 0.00, with z along the axis of Vzz. These counts move charge from anions to cations, so they compare only between sites with like neighbours, and to about 0.03 electron. A positive imbalance makes Vzz more positive, but uneven p orbitals, which aren't counted, often outweigh it.", "The isomer shift is against a source in Pt, from the density at the nucleus by a straight line that is fitted to the measured shifts of 12 sites. It misses those by nearly a fifth of their range, so the shift isn't given as a value."]}, "run_times": {"this_property": ["r²SCAN single point with electric field gradients (12 atoms, 576 k-points): 85 s on 4 vCPUs (Intel Xeon).", "r²SCAN single point with electric field gradients on a coarser k-mesh as a check (12 atoms, 270 k-points): 28 s on 4 vCPUs (Intel Xeon).", "r²SCAN single point (12 atoms, 270 k-points): 14 s on 16 vCPUs (AMD EPYC).", "Together these used 11 vCPU-minutes."]}}